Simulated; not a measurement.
{"formula": "KSrYCl6", "space_group": "P-31c", "property": "effective masses", "method": {"name": "r²SCAN+rVV10 without spin–orbit coupling or phonons, as the bare bands' conductivity masses, averaged over each edge's carriers at 300 K", "program": "The DFT code and BoltzTraP2 26.3.1"}, "notes": ["A carrier's mass is the harmonic mean over directions.", "The distance to the next band is the least at one k-point, among the states within 0.1 eV of the edge.", "The remaining notes are on the crystal's structure and ground state.", "The gap of a halide in r²SCAN+rVV10 is typically 25 to 35% too narrow, by our tests."], "caution": "Some of these results are doubtful; see the notes after them.", "structure": {"cell": {"a": 7.269, "c": 12.494}, "sites": [["K", "2b", 0, 0, 0], ["Sr", "2c", "1/3", "2/3", 0.25], ["Y", "2d", "2/3", "1/3", 0.25], ["Cl", "12i", 0.0253, 0.3761, 0.6303]], "relaxed_in": "r²SCAN+rVV10", "starting_structure": "a calculated one from the Alexandria database"}, "values": {"electron_mass_mₑ": 4.0, "electron_masses_by_direction_mₑ": {"in the ab plane": 3.0, "along c": 11}, "electron_density_of_states_mass_mₑ": 6.9, "effective_density_of_conduction_states_at_300_K_per_cm3": 4.6e+20, "conduction_bottom_at": "M", "distance_to_the_next_conduction_band_eV": 0.0, "hole_mass_mₑ": 5.1, "hole_masses_by_direction_mₑ": {"in the ab plane": 15, "along c": 2.2}, "hole_density_of_states_mass_mₑ": 8.2, "effective_density_of_valence_states_at_300_K_per_cm3": 5.8e+20, "valence_top_at": "Γ", "distance_to_the_next_valence_band_eV": 0.0}, "ground_state": {"method": "r²SCAN+rVV10", "program": "dft", "energy_above_hull_meV_per_atom": 48, "magnetic_order": "none"}, "notes_on_the_results": {"on_the_method": {"known_error": "We have no test on bands as narrow as its electrons' and holes', whose masses depend strongly on the functional, and whose real carriers often hop as small polarons."}}, "run_times": {"this_property": ["r²SCAN+rVV10 single point with band energies, 5 runs (18 atoms, 32 k-points): from 12 s (bands at 24 k-points) to 47 s (bands at 320 k-points) on 16 vCPUs (Intel Xeon), summing to 2.8 min.", "BoltzTraP2, band interpolation and Boltzmann transport (18 atoms, 18 bands, 318 irreducible k-points): 6 s on 4 vCPUs (AMD EPYC).", "Together these used 45 vCPU-minutes."]}}